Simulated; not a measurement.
{"formula": "CdZnSe2", "space_group": "P3m1", "property": "point defect", "of": {"defect": "Li on Zn's site"}, "method": {"name": "DD-RSH-CAM supercell at one k-point, with the atoms held where r²SCAN+rVV10 left them after a search in PBEsol, and corrected for its size", "program": "VASP 6.6.1, with our DFT code for the band gap and the permittivities, and pydefect 0.10.1 for the correction", "known_error": "Four deep acceptors' levels were 0.4 to 1.2 eV deeper than measured."}, "notes": ["Charges from +1 to −1 were calculated, in a supercell of 48 atoms whose images lie 10.7 Å apart. There, at one mean-value k-point, away from Γ, VASP relaxed nine defect structures with PBEsol, and then, with r²SCAN+rVV10, the best at each charge that the defect held. A relaxation stops, often at its first step in the second functional, once it is predicted to gain under 4 meV more in the first or 8 meV in the second, and that gain is counted. One that runs out of steps may have up to 50 meV left. The size correction (after Kumagai and Oba) uses a static permittivity of 9.5 to 9.7 by axis.", "Only the nearest neighbours are listed, so longer bonds may be left out.", "A shallow level's depth isn't the hybrid's own, since the model takes its mass and permittivity from the study in r²SCAN.", "The remaining notes are on the crystal's structure and ground state.", "The gap in r²SCAN+rVV10 is typically 20 to 30% too narrow, by our tests."], "caution": "Some of these results are doubtful; see the notes after them.", "structure": {"cell": {"a": 4.13, "c": 6.857}, "sites": [["Cd", "1a", 0, 0, 0], ["Zn", "1b", "1/3", "2/3", 0.492], ["Se", "1a", 0, 0, 0.3836], ["Se", "1b", "1/3", "2/3", 0.8476]], "relaxed_in": "r²SCAN+rVV10", "starting_structure": "a calculated one from the Open Quantum Materials Database"}, "values": {"host_band_gap_eV": 2.31, "stable_charges": [0, -1], "transition_levels": [{"charges": "0/-1", "above_valence_band_eV": 0.11, "below_conduction_band_eV": 2.2, "kind": "shallow acceptor"}]}, "ground_state": {"method": "r²SCAN+rVV10", "program": "our DFT code", "energy_above_hull_meV_per_atom": 29, "magnetic_order": "none"}, "notes_on_the_results": {"notes": ["VASP then ran DD-RSH-CAM on three of the defect's structures and on the perfect cell, with the atoms held. Those are the states that were stable in r²SCAN or might become so, and the hybrid hasn't tested any other charge. The valence-band top is the perfect cell's highest level, moved by r²SCAN's step from its k-point to the true top, and the gap of 2.3 eV is DD-RSH-CAM's by our DFT code. DD-RSH-CAM's share of exact exchange falls from 100% at short range to 16% at long range, which is the inverse of the crystal's electronic permittivity, and is half way between at 0.4 Å.", "As the Fermi level rises through the gap, the defect's charge goes from 0 to −1. (0/−1) is shallow: no deeper state of its hole was found, and a hydrogen-like model with a calculated band mass of 0.74 free-electron masses binds it by roughly 0.11 eV. No positive state was found to be stable in the gap (though the crossing (+1/−1) lies only 0.04 eV inside the valence band).", "Counting from the valence-band top, the study from r²SCAN+rVV10's energies, in HSE06's gap of 1.8 eV, has (0/−1) shallow, about 0.11 eV from the valence-band top by a hydrogen-like model.", "At a charge of −1, it has 4 Se at 2.47 to 2.57 Å, where Zn had 4 Se at 2.44 to 2.50 Å.", "In DD-RSH-CAM some of the charge is in a band at a charge of 0, so that state is left out.", "At a charge of +1, DD-RSH-CAM leaves a force of 0.8 eV/Å, net of any in the perfect cell, on an atom of a localised state that misses being stable by 0.20 eV, so that state might gain up to some tenths of an eV by relaxing.", "These further numbers aren't settled. A state at a charge of 0 isn't counted, since some of the charge is in a band. If it is counted, then by DD-RSH-CAM's own states, at +1, 0 and −1, (0/−1) lies 0.28 eV above the valence-band top. The energy of so spread a hole depends on the cell. At its one k-point, the perfect crystal's highest filled level lies 0.18 eV below the valence-band top, and the hole gains up to 0.27 eV by exchange with itself.", "The remaining notes are on the crystal's structure and ground state.", "Another structure of this formula, one built by analogy in space group I-42d, lies 25 meV per atom below the crystal."]}, "run_times": {"this_property": ["Our DFT code, r²SCAN DFPT permittivity and Born charges with their ground state (4 atoms, 288 k-points, 1,125-point k-mesh for the density and further k-points of its own for the field's response): 1.7 min on 4 vCPUs (AMD EPYC).", "Our DFT code, RPA@r²SCAN dielectric matrix at one q-point with its ground state (4 atoms, 9 k-points, 909 empty bands, 150 eV screening cutoff): 12 s on 16 vCPUs (Intel Xeon).", "Our DFT code, DD-RSH-CAM single point (4 atoms, 196 k-points): 39 s on 16 vCPUs (Intel Xeon).", "Our DFT code, r²SCAN single point, 2 runs (4 atoms): 5 s (144 k-points) and 8 s (450 k-points) on 4 vCPUs (AMD EPYC).", "Our DFT code, r²SCAN single point with band energies, 2 runs (4 atoms, 144 k-points): 7 s (bands at 4 k-points) and 10 s (bands at 82 k-points) on 4 vCPUs (AMD EPYC).", "Our DFT code, HSE06 single point (4 atoms, 196 k-points): 22 s on 16 vCPUs (Intel Xeon).", "Our DFT code, r²SCAN single point with band energies (4 atoms, 240 k-points, bands at 4 k-points): 9 s on 4 vCPUs (Intel Xeon).", "Our DFT code, r²SCAN DFPT Γ-point phonons, permittivity and Born charges with their ground state (4 atoms, 288 k-points, 648-point k-mesh for the density and further k-points of its own for the field's response): 41 s on 16 vCPUs (Intel Xeon).", "pydefect, finite-size charge corrections, 10 runs: 2 to 3 s each on 4 vCPUs, summing to 22 s.", "Its runs, timed or not, include those on the perfect crystal, and the semilocal search for the defect's structures."]}}